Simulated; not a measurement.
{"title": "Si dissolved in NiAl", "series": ["Guests in NiAl, on the Al site", "Guests in NiAl, on the Ni site", "Si in intermetallic compounds, on a host atom's site"], "method": "Plane-wave PAW DFT in our DFT code, in a neutral periodic cell of the ideal crystal, of fixed size, at 0 K, with no zero-point energy or spin–orbit coupling. The learned potential PET-OMat-S 1.0 proposed starting structures, and gives none of the values. r²SCAN relaxed them with quicker settings: a 2×2×2 k-mesh, a smearing of 0.2 eV, coarser grids, larger cores for a host's late metals, and plane waves that fade out around 390 eV. r²SCAN's energies are single points at those structures, on a 6×6×6 mesh (interpolated from a coarser one) with that cutoff at 510 eV and a search for lower electronic and magnetic states, and are extrapolated from a smearing of 0.1 eV to none. PBEsol, RPBE and optB86b-vdW gave single points on the coarse mesh, with spin only where r²SCAN has moments and with those structures stretched to each one's own lattice, and take r²SCAN's correction for the mesh.", "definitions": "A solution energy is that of putting one guest atom in the crystal, and is positive where that costs energy. The guest comes from diamond-cubic Si. A removed host atom goes to a reservoir at either of two limits. Each is where the host meets that pure element (face-centred cubic Ni; face-centred cubic Al) or, if that comes first, where the other element's vacancies cost nothing. Each method has its own limits, which are named as in r²SCAN. These are outer bounds, which ignore antisites, the host's other compounds and any that the guest would form. A relaxation volume is by how much the defect would swell a free crystal, from the cell's pressure. The strain energy is roughly what that swelling would take off the solution energy, and hasn't been taken off. A route's highest saddle includes the making of any vacancy, and so is its activation energy in equilibrium, along its easiest direction. Routes and sites that aren't listed aren't compared, and may be lower.", "known_errors": "These solution energies haven't been checked against measurements. In compounds, activation energies were on average 51% off the measured ones, and 9 of 10 were too high. That misses our mark for the values. In tests, a final mesh 1.6 times as dense moved 9 solution energies by 0.03 eV on average (0.9% of their size, and 0.06 eV at most). Cells of twice the size moved 15 solution energies by 0.05 eV on average (1.4% of their size, and 0.19 eV at most). VASP in our DFT code's place moved 9 solution energies by 0.01 eV on average (0.3% of their size, and 0.03 eV at most).", "doubts": ["Some of these results are doubtful; see the notes after them."], "host": {"name": "NiAl", "structure": "CsCl type", "space_group": "Pm-3m (221)", "r²SCAN lattice constants, Å": [2.864, 2.864, 2.864], "r²SCAN bulk modulus, GPa": 176, "supercell": "108 sites, at least 12.15 Å from their images", "formation energy, eV per atom": {"r²SCAN": -0.67, "PBEsol": -0.67, "RPBE": -0.64, "optB86b-vdW": -0.66}, "r²SCAN mean Bader charges, e": {"Ni": -1.94, "Al": 1.94}, "r²SCAN chemical potentials, in eV from the pure elements'": {"Ni-rich": {"Ni": 0.0, "Al": -1.34}, "Al-rich (where Ni vacancies cost nothing)": {"Ni": -1.06, "Al": -0.29}}}, "sites": {"on the Ni site": {"solution energy, eV": {"against pure Ni": {"r²SCAN": 2.14, "PBEsol": 1.93, "RPBE": 1.98, "optB86b-vdW": 2.09}, "Ni-rich": {"r²SCAN": 2.14, "PBEsol": 1.93, "RPBE": 1.98, "optB86b-vdW": 2.09}, "Al-rich (where Ni vacancies cost nothing)": {"r²SCAN": 1.08, "PBEsol": 0.81, "RPBE": 0.94, "optB86b-vdW": 1.02}}, "agreement": "r²SCAN, PBEsol, RPBE and optB86b-vdW put its value against pure Ni from 1.93 to 2.14 eV, a spread of 10% of r²SCAN's value.", "in r²SCAN": {"guest's nearest atoms' distances, Å": {"Al": [2.57, 2.57, 2.57, 2.57, 2.57, 2.57, 2.57, 2.57], "Ni": [2.81, 2.82, 2.82, 2.82, 2.83, 2.83]}, "guest's Bader charge, e": -1.79, "guest's Bader volume, Å³": 20.3, "guest's moment, μB": 0.0, "relaxation volume, Å³": 4.5, "those distances in the perfect crystal, Å": {"Al": [2.48, 2.48, 2.48, 2.48, 2.48, 2.48, 2.48, 2.48], "Ni": [2.86, 2.86, 2.86, 2.86, 2.86, 2.86]}, "guest's distance from the site, Å": 0.0, "largest move of a host atom, Å": 0.09, "strain energy of the fixed cell, eV": 0.01, "atoms around the guest (x y z from it, Å)": "Al -1.48 -1.49 -1.48; Al -1.48 1.49 -1.48; Al -1.48 -1.48 1.48; Al 1.49 -1.48 -1.48; Al -1.48 1.48 1.48; Al 1.49 1.49 -1.48; Al 1.48 1.48 1.48; Al 1.49 -1.48 1.48; Ni -2.81 0.00 0.00; Ni 0.00 0.00 -2.82; Ni 0.00 -2.82 0.00; Ni 0.00 0.00 2.82; Ni 2.83 0.00 0.00; Ni 0.00 2.83 0.00"}}, "on the Al site": {"solution energy, eV": {"against pure Al": {"r²SCAN": 0.38, "PBEsol": 0.13, "RPBE": 0.37, "optB86b-vdW": 0.38}, "Ni-rich": {"r²SCAN": -0.96, "PBEsol": -1.21, "RPBE": -0.9, "optB86b-vdW": -0.94}, "Al-rich (where Ni vacancies cost nothing)": {"r²SCAN": 0.1, "PBEsol": -0.09, "RPBE": 0.14, "optB86b-vdW": 0.13}}, "agreement": "r²SCAN, PBEsol, RPBE and optB86b-vdW put its value against pure Al from 0.13 to 0.38 eV, a spread of 66% of r²SCAN's value.", "in r²SCAN": {"guest's nearest atoms' distances, Å": {"Ni": [2.4, 2.4, 2.4, 2.4, 2.4, 2.4, 2.4, 2.4], "Al": [2.89, 2.89, 2.89, 2.89, 2.89, 2.89]}, "guest's Bader charge, e": 0.16, "guest's Bader volume, Å³": 12.1, "guest's moment, μB": 0.0, "relaxation volume, Å³": -2.1, "those distances in the perfect crystal, Å": {"Ni": [2.48, 2.48, 2.48, 2.48, 2.48, 2.48, 2.48, 2.48], "Al": [2.86, 2.86, 2.86, 2.86, 2.86, 2.86]}, "guest's distance from the site, Å": 0.0, "largest move of a host atom, Å": 0.08, "strain energy of the fixed cell, eV": 0.0, "atoms around the guest (x y z from it, Å)": "Ni 1.39 1.39 1.39; Ni 1.39 -1.39 1.39; Ni -1.39 -1.39 -1.39; Ni -1.39 -1.39 1.39; Ni -1.39 1.39 -1.39; Ni 1.39 1.39 -1.39; Ni -1.39 1.39 1.39; Ni 1.39 -1.39 -1.39; Al 0.00 0.00 -2.89; Al 0.00 2.89 0.00; Al 0.00 0.00 2.89; Al 0.00 -2.89 0.00; Al -2.89 0.00 0.00; Al 2.89 0.00 0.00"}}}, "compared": {"Ni-rich": {"lowest of these sites": {"r²SCAN": "Al site", "PBEsol": "Al site", "RPBE": "Al site", "optB86b-vdW": "Al site"}, "each route's highest saddle over the guest on its lowest site, eV": {"by Ni vacancies": {"r²SCAN": 6.12, "PBEsol": 6.16, "RPBE": 5.62, "optB86b-vdW": 5.9}, "by Al vacancies": {"r²SCAN": 2.88, "PBEsol": 2.71, "RPBE": 2.39, "optB86b-vdW": 2.47}}, "lowest of these routes": {"r²SCAN": "by Al vacancies", "PBEsol": "by Al vacancies", "RPBE": "by Al vacancies", "optB86b-vdW": "by Al vacancies"}}, "Al-rich (where Ni vacancies cost nothing)": {"lowest of these sites": {"r²SCAN": "Al site", "PBEsol": "Al site", "RPBE": "Al site", "optB86b-vdW": "Al site"}, "each route's highest saddle over the guest on its lowest site, eV": {"by Ni vacancies": {"r²SCAN": 2.95, "PBEsol": 2.8, "RPBE": 2.5, "optB86b-vdW": 2.71}, "by Al vacancies": {"r²SCAN": 3.93, "PBEsol": 3.83, "RPBE": 3.43, "optB86b-vdW": 3.53}}, "lowest of these routes": {"r²SCAN": "by Ni vacancies", "PBEsol": "by Ni vacancies", "RPBE": "by Ni vacancies", "optB86b-vdW": "by Ni vacancies"}}}, "notes_on_the_results": {"doubts": ["The route by Ni vacancies has doubts, which its own record lists.", "The route by Al vacancies has doubts, which its own record lists."]}, "run_times": ["r²SCAN relaxation of the perfect supercell, in our DFT code (108 atoms): 32 s on 16 vCPUs (AMD EPYC).", "r²SCAN single points at the full cutoff, on the fine mesh with a search for lower electronic states, and on the coarse mesh, in our DFT code, 3 runs (108 atoms): 1,017 to 1,537 s each on 16 vCPUs (AMD EPYC).", "single points in PBEsol, RPBE, optB86b-vdW, in our DFT code, 3 runs (108 atoms): 93 to 138 s each on 8 vCPUs (AMD EPYC, Intel Xeon).", "relaxations of a reference crystal or molecule in each functional, in our DFT code, 8 runs (1 to 8 atoms): 4 to 18 s each on 8 vCPUs (AMD EPYC).", "a search for single sites' forms with the learned potential PET-OMat-S 1.0, which only proposes structures, 2 runs (108 atoms): 68 to 87 s each on 4 vCPUs (AMD EPYC).", "r²SCAN relaxations of one site, in our DFT code, 2 runs (108 atoms): 40 to 46 s each on 8 vCPUs (AMD EPYC)."]}